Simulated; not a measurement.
{"formula": "CaV2O4", "space_group": "P2_1/c", "property": "relaxed structure and formation energy", "method": {"name": "r²SCAN+U (U = 1 eV on V)", "program": "dft", "known_error": "On oxides and halides with a U in our tests, it missed measured formation enthalpies by 0.03 eV per atom and volumes by 1% on average. Its competing phases and elements may have used one too. Put on one zero, their energies agreed within 0.13 meV per atom in nine of ten, but about one magnetic run in fifty ended in another state."}, "notes": ["The hull is built from a list of measured and predicted phases of these elements, in the same method. Most of those were relaxed by a learned potential and then loosely by DFT, which in a few left the potential's cell as it was.", "The energies of the metals with a U, and of O₂, F₂ and Cl₂, each have a shift that is fitted to measured formation enthalpies.", "A label such as V1 counts that element's sites, in the structure's order.", "The formation energy is relative to fcc Ca, V's fitted energy and O₂'s fitted energy.", "Its gap is called direct or indirect in the zone of the magnetic cell, which is twice as large as the crystal's primitive cell and folds its bands.", "In our tests on oxides, the gap in r²SCAN with a U missed measured ones by 0.5 eV on average, and was about as often too wide as too narrow.", "r²SCAN+U can choose the wrong magnetic order, or give one to a crystal that really has none.", "With a U, an order of the d orbitals can distort a crystal far more than it really does."], "caution": "Some of these results are doubtful; see the notes after them.", "structure": {"cell": {"a": 3.022, "b": 10.664, "c": 9.205, "beta": 90.95}, "sites": [["Ca", "4e", 0.2388, 0.154, 0.2455], ["V", "4e", 0.2512, 0.1124, 0.5673], ["V", "4e", 0.2543, 0.6042, 0.5803], ["O", "4e", 0.223, 0.2185, 0.9788], ["O", "4e", 0.2495, 0.5722, 0.0807], ["O", "4e", 0.2604, 0.5254, 0.3821], ["O", "4e", 0.2699, 0.6632, 0.7897]], "relaxed_in": "r²SCAN+U (U = 1 eV on V)", "before_relaxation": {"source": "a measured one from the Crystallography Open Database", "space_group": "Pnma", "cell": {"a": 9.2, "b": 3.01, "c": 10.66}, "sites": [["Ca", "4c", 0.242, 0.25, 0.15], ["V", "4c", 0.068, 0.25, 0.391], ["V", "4c", 0.077, 0.25, 0.894], ["O", "4c", 0.071, 0.25, 0.578], ["O", "4c", 0.289, 0.25, 0.852], ["O", "4c", 0.387, 0.25, 0.516], ["O", "4c", 0.47, 0.25, 0.275]]}}, "values": {"formation_energy_eV_per_atom": -2.81, "energy_above_hull_meV_per_atom": 0, "band_gap_eV": 1.22, "gap_is_direct": false, "least_direct_gap_eV": 1.23, "density_g_per_cm3": 4.61, "volume_Å3_per_atom": 10.59, "magnetic_order": "antiferromagnetic", "kind_of_order_is_decided_in_this_method": true, "net_moment_μB_per_formula_unit": 0.0, "dimensions_of_bonding": 3, "is_polar": false, "nearest_neighbours_Å": {"V–O": 1.96, "Ca–O": 2.34}, "neighbours": {"Ca": "8 O at 2.34 to 2.55 Å", "V1 and V2": "6 O at 1.96 to 2.14 Å [VO₆ octahedron, angles 80 to 103°]", "O1": "3 V (1 at 1.96, 1 at 1.98 and 1 at 2.08 Å) and 2 Ca at 2.54 and 2.55 Å", "O2, O3 and O4": "3 V at 1.97 to 2.14 Å and 2 Ca at 2.34 to 2.50 Å"}, "shortest_distances_of_other_pairs_Å": {"Ca–V": 2.98, "Ca–Ca": 3.02, "V–V": 3.02}, "lowest_mixture_of_other_formulas": [{"formula": "V2O3", "space_group": "C2/c", "share_of_atoms": 0.714, "formation_energy_eV_per_atom": -2.517, "structure_is_from": "the Materials Project"}, {"formula": "CaO", "space_group": "Fm-3m", "share_of_atoms": 0.286, "formation_energy_eV_per_atom": -3.293, "structure_is_from": "the Materials Project"}], "energy_above_that_mixture_meV_per_atom": -72}, "measured": ["Measured at an unlisted temperature, in space group Pnma: a = 9.200 Å, b = 3.010 Å and c = 10.660 Å (Bulletin de la Societe Francaise de Mineralogie et de Cristallographie 79, 536, 1956; COD 1009036). The relaxed volume is 0.5% larger. The relaxed crystal is less symmetric than the measured one: its cell's shape differs by strains of up to 0.9%, and its atoms are displaced by up to 0.17 Å.", "The measured magnetic order is antiferromagnetic, doubling the 10.7 Å and 3.0 Å axes, at 4.2 K, by neutron diffraction, on a polycrystal (quoted by Niazi et al., arXiv:0812.4540, 2008).", "The measured ordered moment of its V atoms is 1.06 μB, at 4.2 K, by neutron diffraction, on a polycrystal (quoted by Niazi et al., arXiv:0812.4540, 2008).", "The measured Weiss temperature is −418 K, from the magnetic susceptibility, on a single crystal (Pieper et al., arXiv:0812.1808, 2008).", "The measured hyperfine field of its V atoms is 21.2 T, at 4.2 K, by zero-field nuclear magnetic resonance, on a single crystal (Zong et al., arXiv:0709.2379, 2007).", "A real order can be non-collinear, or repeat over a longer distance than any of the few arrangements that are calculated.", "An ordered moment that is measured by neutrons includes the orbital part, and in an antiferromagnet is lowered by zero-point fluctuations of the spins, while a calculated one is the spin within a sphere.", "Measured on CaV2O4 (calcium ferrite type, Pnma): optical gap 0.07 eV (polycrystal, onset of interband conductivity, optical conductivity).", "Measured on CaV2O4 (calcium ferrite type, Pnma): optical gap 0.07 eV (polycrystal, optical conductivity).", "Measured on CaV2O4 (Pnma): optical gap 0.07 eV (onset of optical conductivity, optical conductivity from reflectivity).", "Measured on CaV2O4 (Pnma): volume 10.54 Å³/atom (diffraction)."], "notes_on_the_results": {"notes": ["DFT reaches this structure both by itself and after a learned potential has taken the relaxation's first steps. No distortion of lower symmetry was looked for, except any that an order of spins or orbitals brings, so the crystal may be unstable against one.", "The crystal's relaxation began in space group Pnma with 28 atoms in the primitive cell, and didn't keep that symmetry.", "Through its 8 O, Ca shares faces with 2 Ca and 2 V, edges with 5 V, and corners with 2 Ca and 8 V. Through its 6 O, V1 shares faces with 2 Ca, edges with 4 V, and corners with 6 Ca and 4 V (V–O–V 120 to 135°). Through its 6 O, V2 shares edges with 5 Ca and 4 V, and corners with 2 Ca and 4 V (V–O–V 120 to 135°).", "Another structure of this formula, one built by analogy in space group Pnna, lies 8 meV per atom above the crystal.", "Occupations of the d shells' natural orbitals, out of 1 for each spin, with U = 1 eV on V: V1, majority 0.98 × 2, 0.28, 0.22, 0.16 and minority 0.23, 0.19, 0.12, 0.08, 0.07; V2, majority 0.98, 0.97, 0.29, 0.22, 0.15 and minority 0.23, 0.20, 0.11, 0.08 × 2.", "The electrons with a U may settle in several states, and this is the lowest that a search found in this cell. The orbitals with a U have less symmetry than the starting structure, and the atoms were free to follow."]}, "run_times": {"relaxation_and_ground_state": ["The learned potential PET-OMat, first guess at the structure, which DFT may not use (28 atoms): 9 s on 4 vCPUs (Intel Xeon).", "r²SCAN+U single point, 123 runs (spin-polarised): from 12 s (28 atoms, 32 k-points) to 2.2 min (28 atoms, 56 k-points, light settings) on 16 vCPUs (AMD EPYC), summing to 84 min.", "r²SCAN+U single point, 7 runs (28 atoms): from 11 s (56 k-points, light settings) to 5.2 min (128 k-points, spin-polarised) on 4 vCPUs, summing to 11 min.", "r²SCAN+U single point, 4 runs (spin-polarised): from 4 s (28 atoms, 40 k-points) to 5 s (56 atoms, 72 k-points) on one H100 GPU, summing to 19 s.", "r²SCAN+U search for the lowest filling of the orbitals, 4 runs (spin-polarised, light settings): from 99 s (56 atoms, 4 k-points) to 5.2 min (28 atoms, 10 k-points) on 4 vCPUs, summing to 14 min.", "r²SCAN+U relaxation, 15 runs (spin-polarised): from 25 s (28 atoms, 144 k-points, 2 steps) to 2.9 min (56 atoms, 45 k-points, 9 steps) on 16 vCPUs, summing to 23 min.", "r²SCAN+U relaxation, 2 runs (spin-polarised): 2.5 min (56 atoms, 16 k-points, 10 steps) and 3.4 min (28 atoms, 40 k-points, 9 steps) on 4 vCPUs.", "r²SCAN+U single point, 2 runs (28 atoms, 56 k-points, spin-polarised, light settings): 64 to 85 s each on 16 vCPUs (AMD EPYC).", "r²SCAN+U single point with band energies, 3 runs (56 atoms, 72 k-points, spin-polarised): from 70 s (bands at 19 k-points) to 2.2 min (bands at 69 k-points) on 16 vCPUs (AMD EPYC), summing to 5.0 min.", "Together these used 32 vCPU-hours and 19 s of an H100."]}}